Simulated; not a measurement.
{"formula": "Ag2Al2Se3S", "space_group": "C2", "property": "point defect", "of": {"defect": "Se on S's site"}, "method": {"name": "HSE06 supercell at one k-point, with the atoms held where r²SCAN left them after a search in PBEsol, and corrected for its size", "program": "VASP 6.6.1, with our DFT code for the band gap and the permittivities, and pydefect 0.10.1 for the correction", "known_error": "This sort of defect wasn't checked systematically, but donors' levels deeper than 0.1 eV were 0.3 eV from measured ones on average, and anion vacancies' 0.5 eV."}, "notes": ["Charges from +2 to −2 were calculated, in a supercell of 48 atoms whose images lie 10.9 Å apart. There, at one mean-value k-point, away from Γ, VASP relaxed 15 defect structures with PBEsol, and then, with r²SCAN, the best at each charge that the defect held. A relaxation stops, often at its first step in the second functional, once it is predicted to gain under 4 meV more in the first or 8 meV in the second, and that gain is counted. One that runs out of steps may have up to 50 meV left. The size correction (after Kumagai and Oba) uses a static permittivity of 8.0 to 8.5 by axis.", "An electron that might trap itself beside it wasn't sought. Only the nearest neighbours are listed, so longer bonds may be left out.", "The remaining notes are on the crystal's structure and ground state.", "r²SCAN puts Cu's and Ag's filled d levels too high, so such a compound's gap is typically 0.6 to 1.1 eV too narrow, and can close."], "caution": "Some of these results are doubtful; see the notes after them.", "values": {"host_band_gap_eV": 2.5, "stable_charges": [0], "transition_levels": []}, "structure": {"cell": {"a": 12.223, "b": 5.982, "c": 5.883, "beta": 118.28}, "sites": [["Ag", "4c", 0.1158, 0, 0.8415], ["Al", "4c", 0.1233, 0.489, 0.3775], ["Se", "2a", 0, 0.7069, 0], ["Se", "4c", 0.2539, 0.7348, 0.7204], ["S", "2b", 0, 0.296, 0.5]], "relaxed_in": "r²SCAN", "starting_structure": "a calculated one from the Open Quantum Materials Database"}, "ground_state": {"method": "r²SCAN", "program": "our DFT code", "energy_above_hull_meV_per_atom": 3, "magnetic_order": "none"}, "notes_on_the_results": {"notes": ["VASP then ran HSE06 on two of the defect's structures and on the perfect cell, with the atoms held. Those are the states that were stable in r²SCAN or might become so, and the hybrid hasn't tested any other charge. The valence-band top is the perfect cell's highest level, moved by r²SCAN's step from its k-point to the true top, and the gap of 2.5 eV is HSE06's by our DFT code.", "The defect is neutral at every Fermi level, with no level found in the gap. No positive state was found to be stable in the gap (though the crossing (+1/0) lies only 0.07 eV inside the valence band). No negative state was found to be stable in the gap.", "Counting from the valence-band top, the study from r²SCAN's energies, in the same gap, has no level in the gap.", "At a charge of 0, it has 2 Al at 2.39 Å and 2 Ag at 2.64 Å, where S had 2 Al at 2.27 Å and 2 Ag at 2.55 Å.", "HSE06 often makes so wide a gap too narrow, by a few tenths of an eV or, in the widest, by over 2 eV, so levels may lie further from one edge or both than is given, and one just inside the true gap may be missed."]}, "run_times": {"this_property": ["Our DFT code, r²SCAN single point (8 atoms, 60 k-points): 11 s on 4 vCPUs (AMD EPYC).", "Our DFT code, HSE06 single point with band energies (8 atoms, 60 k-points, bands at 3 k-points): 76 s on 16 vCPUs (AMD EPYC).", "Our DFT code, r²SCAN single point with band energies (8 atoms, 5×5×5 k-mesh, bands at 4 k-points): 15 s on 4 vCPUs (AMD EPYC).", "Our DFT code, r²SCAN DFPT Γ-point phonons, permittivity and Born charges with their ground state (8 atoms, 75 k-points, further k-points of its own for the field's response): 47 s on 16 vCPUs (AMD EPYC).", "pydefect, finite-size charge corrections, 15 runs: 3 s each on 4 vCPUs (AMD EPYC), summing to 45 s.", "Its runs, timed or not, include those on the perfect crystal, and the semilocal search for the defect's structures."]}}